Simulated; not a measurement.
{"subject": "a clean grain boundary", "material": "Ir (fcc)", "boundary": "Σ21 (111) twist boundary", "method": "Plane-wave PAW DFT in our DFT code, at 0 K, without vibrations or spin–orbit coupling. The cell is a periodic bicrystal of 91 atoms, with two equivalent boundaries about 15 Å apart. r²SCAN relaxed its atoms (to 0.01 eV/Å, from a shaken start in place of the program's test for saddles) and its third vector, with the other two held at r²SCAN's bulk lattice. The boundary's energy is the bicrystal's excess over the perfect crystal, on the same k-points in the plane. The work of separation is the energy to part one boundary into two faces in the same repeat, so it has no plastic work and no larger reconstruction. The faces are as the cut leaves them, and may keep part of the boundary. r²SCAN relaxed the faces on a coarser mesh, and their energy is on the bicrystal's. The values in PBEsol and RPBE are single points on r²SCAN's structures, scaled evenly to each method's own bulk volume. The bicrystal's mesh has 72 k-points, a Gaussian smearing of 0.15 eV is extrapolated to none, and the smooth cutoff's middle is 570 eV in r²SCAN, 450 eV in PBEsol and 450 eV in RPBE. The search for lower electronic states was on for these energies.", "search": "Potentials only proposed the structures. 2,634 trials, many with annealing, varied the grains' slide and the boundary's number of atoms, in repeats of up to 2 coincidence cells. Most ran on the learned potential NEP89, and the learned potential PET-MAD ranked the best. The first two searches, which were independent, ended on the same energy. r²SCAN relaxed 5 candidates, and this is the lowest that ended soundly, or the simplest within 0.003 J/m² plus 0.7% of it. The cut is the weakest that the potential found among 82 flat and wavy ones.", "lab_check": "This sort missed its lab check, of clean boundaries in metals. The median of three of our higher-energy boundaries stood for a polycrystal. The energies were measured hot, and ours are at 0 K. Works of separation are unchecked.", "our_tests": "These are of samples from all our crystals. Of 62 boundaries searched again, about three times as long and from other seeds, 4 fell by 3 to 5% in energy and no other by over 1%. In 30, grains 1.7 times as thick changed the energy by 1.3% on average (at most 6.5%), and the excess volume by 0.03 Å (10% of its mean). Relaxing 13 again, with no symmetry and the program's own tolerances and test for saddles, left 12 within 0.5%, while one grain of the other transformed. On six, VASP's r²SCAN was within 3% of our DFT code's in the work of separation, and in the energy within 4%, or 0.003 J/m² for a twin of 0.02.", "geometry": {"disorientation_deg": 21.8, "lower_grain's_directions": {"x": "[5-4-1]", "y": "[12-3]"}, "r²SCAN_lattice_constants_A": [3.845, 3.845, 3.845], "in_series": ["twist on (111), at 21.8° (the twist angle)"]}, "boundary_energy_J_m2": {"r²SCAN": 0.913, "PBEsol": 0.95, "RPBE": 0.82}, "work_of_separation_J_m2": {"r²SCAN": 4.18, "PBEsol": 4.45, "RPBE": 3.39}, "agreement": "The methods agree on the sign of the boundary's energy, and span 14% of r²SCAN's value. The methods agree on the sign of the work of separation, and span 25% of r²SCAN's value.", "r²SCAN_form": {"about": "A bond joins atoms within 3.28 Å. An atom is disturbed if its nearest shells, of twelve or more atoms, lie, as a root mean square, over a tenth of the shortest bond from their places in either grain. A hole's radius is the distance from its middle to the nearest nucleus. Counts are for one boundary.", "excess_volume_A3_per_A2": 0.13, "repeat_in_coincidence_cells": 1, "repeat's_area_A2": 44.8, "the_boundary's_plane_is": "no mirror or glide plane", "disturbed_atoms_per_nm2": 31.2, "net_bonds_missing_per_nm2": 15.6, "bonds_cut_in_separation_per_nm2": 31.2, "shortest_distances_A": {"bicrystal": {"Ir–Ir": 2.55}, "bulk": {"Ir–Ir": 2.72}}, "roomiest_hole's_radius_A": {"bicrystal": 1.93, "bulk": 1.92}}, "r²SCAN_sites": {"about": "The 7 most disturbed of the boundary's unlike sites, and then the bulk's.", "columns": ["element", "height_over_the_boundary_A", "in_each_repeat", "bonds", "shortest_bond_A", "mean_bond_A", "voronoi_volume_A3", "bader_charge_e"], "rows": [["Ir", 1.25, 2, 10, 2.55, 2.68, 14.8, 0.0], ["Ir", 1.25, 2, 10, 2.55, 2.69, 14.8, 0.0], ["Ir", 1.12, 2, 12, 2.7, 2.75, 14.7, -0.04], ["Ir", 1.22, 2, 11, 2.6, 2.72, 14.7, -0.02], ["Ir", 1.21, 2, 11, 2.68, 2.71, 14.5, 0.0], ["Ir", 1.2, 2, 11, 2.6, 2.72, 14.7, -0.01], ["Ir", 1.11, 2, 12, 2.68, 2.75, 14.6, -0.03], ["Ir", "bulk", null, 12, 2.72, 2.72, 14.2, 0.0]]}, "r²SCAN_other_forms": [{"repeat_in_coincidence_cells": 1, "boundary_energy_J_m2": 1.079, "excess_volume_A3_per_A2": 0.13}], "r²SCAN_structure": {"about": "The relaxed bicrystal, in Cartesian Å. One boundary lies at z = 14.57, and the other at about -1.", "cell": [[6.23, 3.597, 0.0], [-6.23, 3.597, 0.0], [-1.483, -0.535, 29.118]], "atoms": ["Ir -3.11 5.37 0.00", "Ir 0.45 2.33 0.02", "Ir -0.46 4.92 0.09", "Ir 4.89 3.86 0.10", "Ir -2.21 2.79 0.11", "Ir 2.22 4.37 0.14", "Ir -4.89 3.33 0.14", "Ir -1.93 4.36 2.28", "Ir 1.63 1.30 2.28", "Ir 0.73 3.85 2.28", "Ir 3.41 3.33 2.29", "Ir -0.14 6.43 2.30", "Ir -3.70 2.31 2.30", "Ir -1.03 1.80 2.31", "Ir -3.41 3.86 4.50", "Ir 1.04 5.39 4.50", "Ir -1.63 5.90 4.50", "Ir 1.93 2.83 4.51", "Ir -2.52 1.28 4.51", "Ir 0.15 0.77 4.52", "Ir -0.74 3.34 4.52", "Ir -2.23 2.83 6.73", "Ir 0.44 2.31 6.73", "Ir -4.90 3.34 6.73", "Ir -3.11 5.39 6.73", "Ir 4.90 3.85 6.73", "Ir -0.44 4.88 6.73", "Ir 2.23 4.37 6.74", "Ir -0.15 6.42 8.94", "Ir 0.74 3.85 8.94", "Ir -3.71 2.32 8.95", "Ir -1.93 4.37 8.95", "Ir -1.04 1.80 8.96", "Ir 1.63 1.29 8.96", "Ir 3.41 3.34 8.96", "Ir 1.03 5.39 11.15", "Ir -2.53 1.29 11.16", "Ir 0.14 0.76 11.16", "Ir -3.41 3.86 11.18", "Ir -0.73 3.34 11.18", "Ir -1.63 5.90 11.18", "Ir 1.93 2.83 11.18", "Ir -1.34 0.27 13.32", "Ir -2.22 2.82 13.32", "Ir 2.21 4.40 13.35", "Ir -4.89 3.34 13.36", "Ir 0.46 2.27 13.37", "Ir -0.45 4.87 13.44", "Ir -3.12 5.42 13.46", "Ir -4.47 4.63 15.67", "Ir 0.90 5.63 15.68", "Ir 2.70 3.55 15.76", "Ir -1.78 5.12 15.77", "Ir -0.02 3.10 15.78", "Ir -2.67 2.55 15.81", "Ir -0.90 0.51 15.81", "Ir -5.62 3.58 17.95", "Ir 1.48 2.56 17.95", "Ir -3.87 1.52 17.95", "Ir -2.97 4.10 17.95", "Ir -1.19 2.05 17.97", "Ir 4.17 3.07 17.97", "Ir -0.29 4.62 17.98", "Ir 0.30 1.53 20.17", "Ir 2.96 2.05 20.17", "Ir -2.37 1.02 20.17", "Ir -4.15 3.07 20.18", "Ir -1.48 3.59 20.18", "Ir 1.19 4.10 20.19", "Ir -0.59 6.16 20.19", "Ir -0.89 0.50 22.39", "Ir -2.67 2.56 22.39", "Ir 0.00 3.06 22.40", "Ir 2.67 3.59 22.40", "Ir -5.34 2.04 22.41", "Ir -4.44 4.61 22.41", "Ir -1.78 5.13 22.41", "Ir -1.19 2.03 24.60", "Ir -5.65 3.59 24.61", "Ir -0.30 4.61 24.61", "Ir 1.49 2.56 24.63", "Ir -3.85 1.54 24.63", "Ir -2.96 4.10 24.63", "Ir 4.14 3.08 24.63", "Ir -0.58 6.15 26.77", "Ir 1.19 4.11 26.77", "Ir -1.46 3.56 26.80", "Ir 0.30 1.53 26.81", "Ir -4.18 3.11 26.82", "Ir -2.39 1.02 26.90", "Ir 2.98 2.03 26.91"]}, "run_times": ["search for the boundary's low forms, on the learned potential NEP89 (in LAMMPS) and the learned potential PET-MAD, 2 runs: 320 to 939 s each on 16 vCPUs (Intel Xeon).", "r²SCAN relaxation of the bulk, in our DFT code (1 atoms): 14 s on 16 vCPUs (AMD EPYC).", "r²SCAN relaxation of one form of the boundary, with single points of it and of the perfect crystal, in our DFT code, 5 runs (84 to 91 atoms): 669 to 1,038 s each on 16 vCPUs (AMD EPYC).", "r²SCAN single points of the bicrystal and the perfect crystal, in our DFT code, 2 runs (84 to 91 atoms): 1,373 to 2,243 s each on 16 vCPUs (AMD EPYC).", "search for the weakest cut, on the learned potential PET-MAD (91 atoms): 100 s on 16 vCPUs (AMD EPYC).", "r²SCAN relaxation and single point of the cleaved cell, in our DFT code (91 atoms): 1,662 s on 32 vCPUs (AMD EPYC).", "PBEsol relaxation of the bulk, in our DFT code (1 atoms): 16 s on 16 vCPUs (AMD EPYC).", "PBEsol single points of the bicrystal and the perfect crystal, in our DFT code (91 atoms): 881 s on 16 vCPUs (AMD EPYC).", "PBEsol single point of the cleaved cell, in our DFT code (91 atoms): 596 s on 32 vCPUs (AMD EPYC).", "RPBE relaxation of the bulk, in our DFT code (1 atoms): 12 s on 16 vCPUs (AMD EPYC).", "RPBE single points of the bicrystal and the perfect crystal, in our DFT code (91 atoms): 1,726 s on 16 vCPUs (AMD EPYC).", "RPBE single point of the cleaved cell, in our DFT code (91 atoms): 548 s on 32 vCPUs (AMD EPYC)."]}